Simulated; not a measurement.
{"formula": "Sc2MnAg", "space_group": "P4/mmm", "property": "relaxed structure and formation energy", "method": {"name": "r²SCAN", "program": "dft", "known_error": "On magnetic metals in our tests, it missed measured formation enthalpies by 0.08 eV per atom and volumes by 2% on average. Its competing phases and elements may have used any of our builds. Put on one zero, their energies agreed within 0.13 meV per atom in nine of ten, but about one magnetic run in fifty ended in another state."}, "notes": ["A learned potential took the relaxation's first steps, and DFT finished it. No distortion of lower symmetry was looked for, except any that an order of spins or orbitals brings, so the crystal may be unstable against one.", "The hull is built from a list of measured and predicted phases of these elements, in the same method. Most of those were relaxed by a learned potential and then loosely by DFT, which in a few left the potential's cell as it was.", "In our tests the cohesive energies of 22 transition metals missed by 0.4 eV per atom on average, and a compound carries its elements' errors in proportion.", "The states at the Fermi level are averaged over about 0.1 eV.", "The formation energy is relative to hcp Sc (ferromagnetic in r²SCAN, unlike the real metal; the moments lower that metal by about 40 meV per Sc atom), antiferromagnetic δ-Mn (lower in r²SCAN than its usual form) and fcc Ag.", "r²SCAN can give a metal moments that are too large, or that the real one lacks, and can choose the wrong order."], "caution": "Some of these results are doubtful; see the notes after them.", "values": {"formation_energy_eV_per_atom": -0.157, "energy_above_hull_meV_per_atom": 34, "cohesive_energy_eV_per_atom": 3.7, "band_gap_eV": 0.0, "states_at_fermi_level_per_eV_per_atom": 0.88, "unenhanced_sommerfeld_coefficient_mJ_per_K2_per_mol_of_atoms": 2.07, "density_g_per_cm3": 5.34, "volume_Å3_per_atom": 19.63, "magnetic_order": "ferromagnetic", "kind_of_order_is_decided_in_this_method": true, "net_moment_μB_per_formula_unit": 3.28, "dimensions_of_bonding": 3, "is_polar": false, "nearest_neighbours_Å": {"Sc–Mn": 2.92, "Sc–Ag": 2.97}, "neighbours": {"Sc": "4 Mn at 2.92 Å, 4 Ag at 2.97 Å and 6 Sc (1 at 3.20, 1 at 3.39 and 4 at 3.45 Å)", "Mn": "8 Sc at 2.92 Å and 2 Ag at 3.30 Å", "Ag": "8 Sc at 2.97 Å, 2 Mn at 3.30 Å and 4 Ag at 3.45 Å"}, "shortest_distances_of_other_pairs_Å": {"Mn–Mn": 3.45}, "lowest_mixture_of_other_formulas": [{"formula": "Sc2Ag", "space_group": "Fd-3m", "share_of_atoms": 0.375, "formation_energy_eV_per_atom": -0.195, "structure_is_from": "Alexandria"}, {"formula": "ScMn2", "space_group": "Fd-3m", "share_of_atoms": 0.375, "formation_energy_eV_per_atom": -0.138, "structure_is_by_analogy": true}, {"formula": "ScAg", "space_group": "Pm-3m", "share_of_atoms": 0.25, "formation_energy_eV_per_atom": -0.266, "structure_is_from": "the Materials Project"}], "energy_above_that_mixture_meV_per_atom": 34}, "structure": {"cell": {"a": 3.451, "c": 6.593}, "sites": [["Sc", "2g", 0, 0, 0.2426], ["Mn", "1c", 0.5, 0.5, 0], ["Ag", "1d", 0.5, 0.5, 0.5]], "relaxed_in": "r²SCAN", "before_relaxation": {"source": "a calculated one from the Alexandria database", "space_group": "P4/mmm", "cell": {"a": 3.175, "c": 7.282}, "sites": [["Sc", "2g", 0, 0, 0.2208], ["Mn", "1c", 0.5, 0.5, 0], ["Ag", "1d", 0.5, 0.5, 0.5]]}}, "notes_on_the_results": {"notes": ["The crystal's relaxation moved far from the starting structure.", "Another structure of this formula, one built by analogy in space group Fm-3m, lies 65 meV per atom above the crystal."]}, "run_times": {"relaxation_and_ground_state": ["The learned potential PET-OMat, first guess at the structure, which DFT may not use (4 atoms): 15 s on 4 vCPUs (AMD EPYC).", "r²SCAN single point, 2 runs (spin-polarised): 11 s (4 atoms, 128 k-points) and 19 s (8 atoms, 288 k-points, light settings) on 4 vCPUs (AMD EPYC).", "r²SCAN relaxation, 2 runs (4 atoms, spin-polarised): 18 s (486 k-points, 4 steps) and 47 s (576 k-points, 12 steps) on 4 vCPUs (AMD EPYC).", "r²SCAN relaxation, 6 runs (spin-polarised): from 8 s (8 atoms, 243 k-points, 2 steps) to 34 s (16 atoms, 128 k-points, 6 steps) on 16 vCPUs (AMD EPYC), summing to 1.8 min.", "r²SCAN single point, 11 runs (spin-polarised): from 8 s (4 atoms, 512 k-points, light settings) to 35 s (8 atoms, 600 k-points) on 4 vCPUs, summing to 3.6 min.", "r²SCAN single point (16 atoms, 784 k-points, spin-polarised): 53 s on 16 vCPUs (AMD EPYC).", "r²SCAN single point with band energies (4 atoms, 3,136 k-points, bands at 256 k-points, spin-polarised): 10 s on 16 vCPUs (AMD EPYC).", "Together these used 66 vCPU-minutes."]}}